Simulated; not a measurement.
{"material": "amorphous SiO₂/largely crystalline HfO₂ with an oxide layer of 75% In and 25% Ge", "family": "dipole layers between amorphous silica and largely crystalline hafnia", "design": {"dopant": "Ge", "codopant": "In", "share": 75}, "added_cations_1e14_per_cm2": {"Ge": 1.81, "In": 5.44}, "method": "Learned potentials made this structure. NEP89 quenched the two films, and PET-MAD relaxed them, and then, with every mass set to 25 u, melted the middle of the stack at 5000 K, held it at 3200 K for 4.5 ps, cooled it to 1400 K in 9 ps and then to 100 K, and relaxed it. r²SCAN at 500 eV (PAW, Γ point, dipole correction) then relaxed it for up to 12 steps, towards 0.12 eV/Å. Atoms tagged 0 stayed where the potentials put them, and those tagged 2 moved as one body. The undoped stacks' and crystalline oxides' values were calculated beforehand in the DFT code, with the same PAW files. A threshold shift is the vacuum step of a blank, which is the same stack with a layer of HfO₂, less this stack's.", "check_against_measurements": "This method missed its check: for six elements, differences between mean shifts were 0.32 V off, where 0.25 was allowed and predicting no change gives 0.44. That supports a large change's direction, and not its size. The other quantities are unchecked. No measured shift was compared for Ge. No measured shift was compared for In.", "limits": "There is no silicon channel, gate metal or fixed charge, and the layer was put at the interface by hand. The potentials have no explicit long-range electrostatics. PET-MAD's energies favour large dipoles more than r²SCAN's do, so it probably exaggerates differences between layers. The slab's free faces can set its gap. The melt's height is fixed by an assumed volume for each oxide, which the added thickness mostly repeats.", "note": "This is one small glass. Its step scatters from glass to glass by 0.6 to 1.2 V, depending on the layer, so only the mean of many is a prediction. A state's shares are as the DFT code divides it among the atoms, and another division would give other shares.", "zero_of_the_shifts": "The blank only adds HfO₂ to HfO₂, which should shift nothing, yet its vacuum step lies 0.26 ± 0.05 V from that of the stack with no layer, for an unknown cause. So the zero of these shifts is unsure by about that much, and those from the blank were mostly more negative than the measured ones. This layer's mean shift is negative from the blank and positive from the stack with no layer, so the calculation doesn't show which way it moves a threshold.", "threshold_shift_of_all_cells_V": {"mean": -0.143, "standard_error": 0.076, "cells": 127, "mean_from_the_stack_with_no_layer": 0.118}, "r2SCAN": {"vacuum_step_hafnia_less_silica_eV": -1.36, "slab_gap_eV": 3.421, "highest_filled_state_shares": {"O": 0.96, "Si": 0.0, "Hf": 0.04, "In": 0.0, "Ge": 0.0}, "lowest_empty_state_shares": {"O": 0.57, "Si": 0.01, "Hf": 0.11, "In": 0.31, "Ge": 0.01}, "threshold_shift_V": -0.284, "largest_force_left_eV_per_angstrom": 0.118, "dopants": {"Ge": {"effective_coordination_number": 3.94, "oxygen_bond_angstrom": 1.743, "share_of_its_oxygens_on_Si": 0.5, "share_of_its_oxygens_on_Hf": 0.62}, "In": {"effective_coordination_number": 4.83, "oxygen_bond_angstrom": 2.145, "share_of_its_oxygens_on_Si": 0.17, "share_of_its_oxygens_on_Hf": 0.88}}, "Si_O_Si_bridges": 42, "oxygens_on_one_Si": 12, "O_O_bonds": 0}, "structure_from_the_learned_potentials": {"cell_angstrom": [10.5, 10.5, 29.0], "elements": "O O O O O O Si Si Si O O O Si O Si Si Si Si O O O O O Si O O O Si O O Si O O O Si O O O Si O O Si O O O O O Si Si O Si O O O O O Si O O Si O Si O Si Si Si O O Si O O O O Hf Hf O Hf Hf O O Hf O O O Hf O O O O O O O Hf O Hf O O O O O Hf Hf O O O Hf Hf Hf O Hf O Hf O O O Hf O Hf O O O O O Hf O O O O O Hf O O Hf O Hf O O O Hf O O Hf Hf O In O Ge O O Ge In In In O In O O O O In O O O O O", "tags": "110011000000110100011000011101011011011011000001000010111000010101010111122221121222212121222121212221222112111121121212212111122212111111112212111111111111111111111", "positions_angstrom": [[0.76, 5.174, 12.08], [3.411, 5.057, 10.547], [2.245, 6.961, 5.894], [9.739, 0.756, 5.107], [0.228, 1.218, 10.739], [7.143, 10.17, 9.93], [4.377, 3.445, 6.675], [8.325, 4.834, 6.455], [2.793, 5.748, 6.822], [3.972, 4.904, 6.043], [1.731, 2.239, 8.745], [9.006, 8.667, 5.435], [4.748, 0.037, 12.085], [3.872, 9.303, 12.69], [6.05, 4.673, 8.683], [7.521, 0.26, 11.389], [5.438, 9.182, 6.511], [8.047, 7.608, 6.232], [8.058, 1.578, 6.878], [2.258, 2.731, 11.192], [3.76, 7.611, 10.503], [2.16, 9.079, 7.644], [0.265, 2.458, 6.684], [9.608, 6.411, 8.466], [4.755, 3.789, 8.235], [6.983, 3.879, 9.735], [5.38, 6.887, 12.855], [0.03, 10.174, 11.161], [3.973, 8.956, 5.836], [8.844, 4.308, 11.983], [6.451, 1.424, 6.755], [6.331, 10.303, 12.432], [7.574, 3.671, 14.488], [10.213, 9.863, 7.314], [10.074, 4.864, 11.041], [0.047, 3.702, 10.027], [1.187, 9.284, 5.237], [5.558, 6.046, 9.355], [3.743, 2.462, 13.954], [9.506, 5.06, 7.568], [9.522, 6.049, 10.057], [3.556, 3.646, 11.335], [5.422, 9.258, 8.154], [1.712, 4.614, 7.294], [3.032, 2.526, 6.561], [6.487, 8.022, 6.105], [5.645, 2.652, 6.043], [3.973, 6.285, 9.605], [9.346, 2.083, 6.018], [3.34, 6.514, 8.134], [2.411, 8.58, 6.108], [6.914, 4.845, 7.302], [8.971, 10.155, 11.706], [8.411, 7.38, 7.841], [0.369, 9.367, 9.788], [7.375, 1.895, 11.408], [1.044, 2.45, 10.179], [0.404, 7.352, 8.237], [8.251, 6.157, 5.518], [1.647, 2.975, 7.316], [6.047, 0.08, 5.952], [9.416, 6.232, 14.904], [5.942, 1.275, 8.288], [6.441, 3.19, 11.095], [10.173, 9.781, 5.693], [5.722, 10.445, 9.208], [8.738, 3.546, 5.534], [4.643, 0.092, 10.443], [0.667, 8.96, 8.258], [5.66, 7.795, 16.852], [0.97, 9.66, 12.32], [4.135, 1.291, 12.91], [2.687, 8.2, 15.653], [2.1, 4.466, 22.361], [9.097, 4.459, 22.367], [0.348, 0.324, 22.069], [0.353, 7.049, 23.462], [7.596, 8.11, 19.767], [5.543, 8.993, 19.798], [7.351, 5.574, 22.082], [0.225, 1.532, 15.29], [7.351, 0.325, 22.076], [5.602, 5.905, 23.893], [0.332, 3.046, 21.878], [3.849, 1.796, 23.462], [8.896, 1.453, 16.078], [2.098, 0.656, 23.879], [9.199, 2.046, 19.059], [5.596, 3.094, 23.846], [2.188, 9.499, 20.296], [2.108, 8.349, 23.825], [3.867, 8.298, 21.873], [0.344, 1.797, 23.461], [10.035, 2.201, 13.547], [3.858, 7.051, 23.461], [0.84, 10.207, 15.265], [9.103, 8.346, 23.839], [6.966, 6.415, 19.034], [2.104, 5.909, 23.885], [2.091, 3.096, 23.828], [5.603, 9.711, 22.357], [0.335, 8.883, 19.745], [9.099, 0.651, 23.887], [3.852, 0.325, 22.067], [5.608, 8.347, 23.837], [0.64, 2.81, 18.954], [5.476, 9.603, 17.771], [5.602, 4.46, 22.37], [5.693, 5.541, 15.595], [3.865, 4.147, 19.41], [1.912, 4.504, 20.25], [7.002, 6.054, 17.118], [5.594, 0.651, 23.885], [9.5, 7.282, 19.517], [7.269, 4.048, 17.528], [7.347, 1.797, 23.469], [8.812, 6.427, 16.374], [9.098, 9.71, 22.36], [2.662, 2.466, 18.892], [9.106, 5.904, 23.891], [3.857, 3.046, 21.88], [1.065, 2.129, 17.044], [3.855, 5.573, 22.077], [3.224, 2.354, 16.829], [6.513, 0.895, 17.418], [5.669, 4.113, 20.233], [3.573, 8.763, 18.099], [9.09, 3.094, 23.844], [7.345, 3.044, 21.884], [2.101, 9.715, 22.353], [7.56, 9.135, 18.052], [0.349, 5.572, 22.076], [3.507, 7.861, 19.796], [6.248, 4.216, 12.298], [0.244, 5.697, 19.715], [9.194, 4.528, 20.295], [2.582, 6.997, 13.085], [0.331, 4.527, 18.155], [6.44, 5.504, 13.744], [3.895, 6.11, 18.753], [0.347, 8.296, 21.876], [7.355, 7.051, 23.468], [1.614, 5.441, 13.914], [7.357, 8.295, 21.879], [6.819, 2.522, 16.139], [2.347, 2.243, 14.79], [3.976, 7.62, 12.228], [10.105, 4.694, 14.614], [2.648, 5.182, 15.551], [9.058, 3.601, 13.562], [7.567, 3.492, 19.554], [3.85, 6.616, 16.486], [1.56, 8.726, 13.968], [8.199, 6.404, 13.862], [8.677, 0.389, 17.9], [9.024, 9.669, 20.271], [3.526, 3.861, 13.02], [0.304, 7.001, 14.511], [4.857, 2.829, 10.833], [2.076, 9.703, 16.954], [3.811, 0.48, 16.987], [1.573, 7.222, 19.444], [4.462, 3.666, 17.605], [0.278, 9.927, 18.052], [4.806, 2.558, 15.178]]}, "structure_after_r2SCAN": {"cell_angstrom": [10.5, 10.5, 29.0], "elements": "O O O O O O Si Si Si O O O Si O Si Si Si Si O O O O O Si O O O Si O O Si O O O Si O O O Si O O Si O O O O O Si Si O Si O O O O O Si O O Si O Si O Si Si Si O O Si O O O O Hf Hf O Hf Hf O O Hf O O O Hf O O O O O O O Hf O Hf O O O O O Hf Hf O O O Hf Hf Hf O Hf O Hf O O O Hf O Hf O O O O O Hf O O O O O Hf O O Hf O Hf O O O Hf O O Hf Hf O In O Ge O O Ge In In In O In O O O O In O O O O O", "tags": "110011000000110100011000011101011011011011000001000010111000010101010111122221121222212121222121212221222112111121121212212111122212111111112212111111111111111111111", "positions_angstrom": [[0.92, 5.324, 12.089], [3.444, 5.137, 10.5], [2.245, 6.961, 5.894], [9.739, 0.756, 5.107], [0.323, 1.254, 10.786], [7.182, 10.188, 9.922], [4.377, 3.445, 6.675], [8.325, 4.834, 6.455], [2.793, 5.748, 6.822], [3.972, 4.904, 6.043], [1.731, 2.239, 8.745], [9.006, 8.667, 5.435], [4.853, 0.152, 12.093], [3.993, 9.394, 12.687], [6.05, 4.673, 8.683], [7.598, 0.316, 11.359], [5.438, 9.182, 6.511], [8.047, 7.608, 6.232], [8.058, 1.578, 6.878], [2.368, 2.778, 11.168], [3.871, 7.702, 10.462], [2.16, 9.079, 7.644], [0.265, 2.458, 6.684], [9.608, 6.411, 8.466], [4.755, 3.789, 8.235], [7.036, 3.944, 9.735], [5.738, 7.082, 12.632], [0.098, 10.2, 11.159], [3.973, 8.956, 5.836], [8.99, 4.489, 12.063], [6.451, 1.424, 6.755], [6.424, 10.384, 12.427], [7.839, 3.954, 14.501], [10.213, 9.863, 7.314], [10.216, 4.983, 11.078], [0.145, 3.767, 10.103], [1.187, 9.284, 5.237], [5.592, 6.073, 9.32], [3.973, 2.678, 13.904], [9.506, 5.06, 7.568], [9.579, 6.091, 10.062], [3.631, 3.739, 11.278], [5.422, 9.258, 8.154], [1.712, 4.614, 7.294], [3.032, 2.526, 6.561], [6.487, 8.022, 6.105], [5.645, 2.652, 6.043], [4.021, 6.359, 9.578], [9.346, 2.083, 6.018], [3.34, 6.514, 8.134], [2.411, 8.58, 6.108], [6.914, 4.845, 7.302], [9.039, 10.21, 11.694], [8.411, 7.38, 7.841], [0.382, 9.407, 9.77], [7.454, 1.95, 11.363], [1.114, 2.49, 10.206], [0.404, 7.352, 8.237], [8.251, 6.157, 5.518], [1.647, 2.975, 7.316], [6.047, 0.08, 5.952], [9.771, 6.523, 14.853], [5.942, 1.275, 8.288], [6.536, 3.268, 11.116], [10.173, 9.781, 5.693], [5.754, 10.45, 9.205], [8.738, 3.546, 5.534], [4.705, 0.166, 10.458], [0.667, 8.96, 8.258], [5.994, 8.188, 16.746], [1.047, 9.627, 12.275], [4.286, 1.416, 12.938], [3.071, 8.47, 15.593], [2.498, 4.947, 22.221], [9.495, 4.941, 22.227], [0.746, 0.805, 21.93], [0.751, 7.53, 23.323], [7.985, 8.559, 19.636], [5.936, 9.435, 19.682], [7.749, 6.056, 21.943], [0.532, 1.78, 15.291], [7.749, 0.807, 21.936], [6.0, 6.387, 23.754], [0.73, 3.527, 21.739], [4.247, 2.277, 23.322], [9.199, 1.774, 16.034], [2.496, 1.137, 23.74], [9.564, 2.523, 18.978], [5.994, 3.575, 23.707], [2.585, 9.966, 20.167], [2.506, 8.83, 23.686], [4.265, 8.779, 21.734], [0.742, 2.279, 23.322], [10.388, 2.486, 13.547], [4.256, 7.532, 23.322], [1.241, 10.482, 15.137], [9.501, 8.828, 23.7], [7.359, 6.87, 18.914], [2.502, 6.39, 23.746], [2.489, 3.577, 23.689], [6.001, 10.192, 22.218], [0.735, 9.361, 19.604], [9.497, 1.132, 23.747], [4.25, 0.807, 21.928], [6.006, 8.829, 23.697], [0.98, 3.302, 18.861], [5.842, 10.032, 17.665], [6.0, 4.941, 22.23], [6.052, 5.931, 15.431], [4.254, 4.566, 19.296], [2.31, 4.996, 20.124], [7.343, 6.535, 16.993], [5.992, 1.132, 23.745], [9.89, 7.763, 19.423], [7.637, 4.534, 17.43], [7.745, 2.278, 23.329], [9.172, 6.87, 16.298], [9.496, 10.191, 22.22], [3.003, 2.932, 18.793], [9.504, 6.385, 23.751], [4.255, 3.528, 21.741], [1.356, 2.55, 16.985], [4.253, 6.054, 21.938], [3.512, 2.798, 16.744], [6.836, 1.363, 17.471], [6.06, 4.588, 20.109], [3.969, 9.235, 18.014], [9.488, 3.575, 23.705], [7.743, 3.525, 21.744], [2.499, 10.196, 22.214], [7.922, 9.551, 17.904], [0.747, 6.053, 21.937], [3.897, 8.307, 19.677], [6.375, 4.272, 12.342], [0.65, 6.188, 19.573], [9.615, 4.993, 20.156], [2.927, 7.049, 13.101], [0.726, 5.014, 18.024], [6.807, 5.729, 13.601], [4.27, 6.525, 18.617], [0.745, 8.778, 21.737], [7.753, 7.532, 23.329], [1.927, 5.508, 13.888], [7.755, 8.776, 21.739], [7.018, 2.97, 16.182], [2.591, 2.536, 14.757], [4.232, 7.721, 12.164], [10.388, 4.939, 14.67], [2.989, 5.335, 15.539], [9.348, 3.835, 13.642], [7.958, 3.983, 19.437], [4.204, 6.877, 16.364], [1.896, 8.888, 13.911], [8.56, 6.645, 13.796], [9.022, 0.826, 17.895], [9.409, 10.174, 20.104], [3.639, 4.026, 12.939], [0.694, 7.19, 14.456], [4.95, 2.928, 10.835], [2.484, 10.062, 16.807], [4.147, 0.927, 16.849], [1.971, 7.708, 19.282], [4.886, 4.024, 17.507], [0.676, 10.367, 17.905], [5.069, 2.907, 15.064]]}, "run_times": ["melt and quench of 2 cells with the learned potential PET-MAD, 64 runs (165 atoms): 2,403 to 6,592 s each on 4 vCPUs (AMD EPYC, Intel Xeon).", "r²SCAN relaxation, 128 runs (165 atoms): 144 to 1,420 s each on 16 vCPUs (AMD EPYC, Intel Xeon).", "HSE06 single point, 4 runs (165 atoms): 436 to 690 s each on 16 vCPUs (AMD EPYC, Intel Xeon)."]}